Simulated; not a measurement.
{"formula": "Ba2MgSi2O7", "space_group": "C2/c", "property": "point defect", "of": {"defect": "Co on Mg's site"}, "method": {"name": "r²SCAN supercell at one k-point, searched from several starting structures in PBEsol, corrected for its size, and set against HSE06's band edges", "program": "VASP 6.6.1, with our DFT code for the band edges and the permittivity, and pydefect 0.10.1 for the correction", "known_error": "Twenty-nine levels of Ti to Cu, nearly all in tetrahedral semiconductors, were 0.2 eV from measured ones on average, but both in gaps of over 3.5 eV were 0.8 too high; formation energies were 0.5 eV off for Schottky and Frenkel pairs, nearly all in halides, and a like calculation of neutral oxygen vacancies was 0.8 eV off."}, "notes": ["Charges from +3 to −3 were calculated, in a supercell of 72 atoms whose images lie 9.6 Å apart. There, at one mean-value k-point, away from Γ, VASP relaxed 42 defect structures with PBEsol, and then, with r²SCAN, the best at each charge that the defect held. A relaxation stops, often at its first step in the second functional, once it is predicted to gain under 4 meV more in the first or 8 meV in the second, and that gain is counted. One that runs out of steps may have up to 50 meV left. The size correction (after Kumagai and Oba) uses a static permittivity of 7.3 to 9.7 by axis.", "Only the nearest neighbours are listed, so longer bonds may be left out.", "The remaining notes are on the crystal's structure and ground state.", "The gap in r²SCAN is typically 20 to 30% too narrow, by our tests."], "caution": "Some of these results are doubtful; see the notes after them.", "structure": {"cell": {"a": 8.429, "b": 10.739, "c": 8.463, "beta": 110.77}, "sites": [["Ba", "8f", 0.2264, 0.0437, 0.4742], ["Mg", "4e", 0, 0.7417, 0.25], ["Si", "8f", 0.1145, 0.2835, 0.1367], ["O", "4e", 0, 0.3343, 0.25], ["O", "8f", 0.0291, 0.3523, 0.9551], ["O", "8f", 0.1105, 0.1337, 0.132], ["O", "8f", 0.1983, 0.1567, 0.7673]], "relaxed_in": "r²SCAN", "starting_structure": "a calculated one from the Materials Project"}, "values": {"stable_charges": null, "transition_levels": null, "formation_energy_with_fermi_level_at_valence_band_top_eV": null, "formation_energy_with_fermi_level_in_mid_gap_eV": null}, "ground_state": {"method": "r²SCAN", "program": "our DFT code", "energy_above_hull_meV_per_atom": 0, "magnetic_order": "none"}, "notes_on_the_results": {"notes": ["The band edges are HSE06's, by our DFT code, 6.3 eV apart. Aligned by the mean electrostatic potential, HSE06's valence-band top lies 0.81 eV below r²SCAN's, and its conduction-band bottom 0.25 eV above r²SCAN's, whose gap is 5.19 eV with the supercell's settings. Unless it is said below, a deep level stays put while those edges move, so its depth changes by that edge's shift.", "The defect's levels aren't settled, since at a charge of +3 a run didn't finish or didn't settle.", "The study goes on without counting those runs of the defect, so none of the numbers below is settled. As the Fermi level rises through the gap, the defect's charge goes from +2 to +1, then 0, then −1. (+2/+1) lies 0.39 eV above the valence-band top and 5.86 eV below the conduction-band bottom. (+1/0) lies 2.27 eV above the valence-band top and 3.98 eV below the conduction-band bottom. (0/−1) lies 5.63 eV above the valence-band top and 0.62 eV below the conduction-band bottom.", "At a charge of +1, with four unpaired electrons and 79% of the atoms' spin on one Co, it has 4 O at 1.86 Å, where Mg had 4 O at 1.95 Å. At a charge of 0, with three unpaired electrons and 92% of the atoms' spin on one Co, it has 4 O at 1.96 Å, where Mg had 4 O at 1.95 Å. At a charge of +2, with five unpaired electrons and 67% of the atoms' spin on one Co, it has 4 O at 1.82 Å, where Mg had 4 O at 1.95 Å. At a charge of −1, with two unpaired electrons and 97% of the atoms' spin on one Co, it has 4 O at 1.95 to 2.24 Å, where Mg had 4 O at 1.95 Å, and lies 0.4 Å off the site.", "Formation energy, not settled: 0.04 eV with the Fermi level in mid-gap (−2.62 eV at the valence-band top and −0.58 eV at the conduction-band bottom), under the conditions of growth that favour the defect most, with chemical potentials, counted from the elements at 0 K, of 0.00 eV for Co and −3.83 eV for Mg, in equilibrium with elemental Co, solid BaSiO₃ from the Materials Project and solid Co₃O₄ from the Materials Project. Where the energy is below zero, the defect would form until it had moved the Fermi level.", "At a charge of +1 the defect can capture an electron from the conduction-band bottom, which frees 3.98 eV. Its luminescence isn't settled, since its levels aren't, so these numbers are only for information. The atoms then move, by 2.1 amu^½ Å in mass-weighted distance, and give 1.13 eV to phonons, so the emission peaks at 2.85 eV. Of that relaxation, 0.42 eV is the correction for the cell's size, mostly for the ions' polarisation beyond it. The motion and its forces are only those within the cell. By the forces that set off that motion, the phonons' mean energy is 85 meV, and so the Huang–Rhys factor is 13. That makes the band 0.73 eV wide at half its height in the cold, and 0.76 eV at 300 K. The two states' parabolas cross 1.8 eV up, which is the classical barrier to capture without light. Any error in HSE06's gap passes into these energies.", "At a charge of +3 at least one starting structure didn't settle, or rearranged the whole cell, and is left out. Where Co has a partly filled d or f shell, its levels are less sure, since r²SCAN misplaces such a shell. At a charge of +3 a state with two unpaired electrons lay lowest in PBEsol, but had some of its charge in a band. So the one that was kept, with no unpaired electrons, may be an excited state, and that charge more stable than it seems.", "Another form of this crystal is 1 meV per atom lower, so this one may be unstable to a distortion that this supercell can't hold."]}, "run_times": {"this_property": ["Our DFT code, r²SCAN single point (24 atoms, 30 k-points): 12 s on 4 vCPUs (AMD EPYC).", "Our DFT code, HSE06 single point with band energies (24 atoms, 18 k-points, bands at 1 k-point): 72 s on 16 vCPUs (AMD EPYC).", "Our DFT code, r²SCAN single point with band energies (24 atoms, 63 k-points, bands at 4 k-points): 9 s on 16 vCPUs (AMD EPYC).", "Our DFT code, r²SCAN DFPT Γ-point phonons, permittivity and Born charges with their ground state (24 atoms, 30 k-points, further k-points of its own for the field's response): 49 s on 16 vCPUs (AMD EPYC).", "pydefect, finite-size charge corrections, 43 runs: 2 to 3 s each on 4 vCPUs, summing to 94 s.", "Its runs, timed or not, include those on the perfect crystal, and any on an element, but not those behind its hull of competing phases."]}}